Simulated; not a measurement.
{"formula": "MgAg4Au2", "space_group": "P1", "property": "plasma frequency and Fermi velocity", "method": {"name": "r²SCAN", "program": "The DFT code and BoltzTraP2 26.3.1", "known_error": "In our tests on 28 metals, its plasma frequencies missed the measured ones by 13% in the median and were mostly too high, most of all in the magnets Fe and FeSn, at 1.7 and 2.6 times the measured."}, "notes": ["BoltzTraP2 interpolated the bands from 10210 irreducible k-points. The sums over the Fermi surface are at 300 K, without spin–orbit coupling. The plasma frequency is Drude's, unscreened. All electrons are taken to have one mean free path λ, which isn't calculated. Correlations that make electrons heavier are left out."], "values": {"plasma_frequency_eV": 6.75, "rms_fermi_velocity_1e5_m_per_s": 10.6, "resistivity_times_mean_free_path_1e-16_ohm_m2": 12.0, "lowest_plasma_frequency_eV": 6.36, "highest_plasma_frequency_eV": 7.03, "resistivity_times_mean_free_path_along_best_axis_1e-16_ohm_m2": 11.2, "resistivity_times_mean_free_path_along_worst_axis_1e-16_ohm_m2": 13.2}, "structure": {"cell": {"a": 5.813, "b": 6.49, "c": 7.695, "alpha": 104.69, "beta": 112.15, "gamma": 102.88}, "sites": [["Mg", "1a", 0, 0, 0], ["Mg", "1a", 0.215, 0.7235, 0.5743], ["Ag", "1a", 0.1374, 0.1519, 0.7098], ["Ag", "1a", 0.2747, 0.2905, 0.4221], ["Ag", "1a", 0.501, 0.0134, 0.999], ["Ag", "1a", 0.6406, 0.1553, 0.7122], ["Ag", "1a", 0.7106, 0.7238, 0.5685], ["Ag", "1a", 0.777, 0.2944, 0.4241], ["Ag", "1a", 0.8455, 0.8649, 0.2864], ["Ag", "1a", 0.9169, 0.4351, 0.139], ["Au", "1a", 0.0684, 0.5893, 0.8509], ["Au", "1a", 0.345, 0.8612, 0.2892], ["Au", "1a", 0.4103, 0.4275, 0.1344], ["Au", "1a", 0.5664, 0.588, 0.8515]], "relaxed_in": "r²SCAN", "starting_structure": "a calculated one from the Alexandria database"}, "ground_state": {"method": "r²SCAN", "program": "dft", "energy_above_hull_meV_per_atom": 45, "magnetic_order": "none"}, "notes_on_the_results": {"notes": ["The plasma frequency is 7.03 eV at 18° from a, 6.86 at 16° from the normal to the ab plane and 6.36 at 17° from b, with a root mean square of 6.75. On their own k-mesh, these sums have 0.27 states per eV and atom at the Fermi level.", "The resistivity times λ is 11.2 × 10⁻¹⁶ Ω m² at 17° from a, 11.8 at 17° from the normal to the ab plane and 13.2 at 12° from b, with a harmonic mean of 12.0."]}, "run_times": {"this_property": ["r²SCAN single point with band energies, 31 runs (14 atoms, 200 k-points): from 29 s (bands at 164 k-points) to 4.3 min (bands at 600 k-points) on 16 vCPUs, summing to 76 min.", "BoltzTraP2, band interpolation and Boltzmann transport, 3 runs (14 atoms, 7 bands): from 13 s (164 irreducible k-points) to 18 s (1,234 irreducible k-points) on 4 vCPUs (AMD EPYC), summing to 44 s.", "BoltzTraP2, band interpolation and Boltzmann transport, 2 runs (14 atoms, 7 bands): 43 s (3,623 irreducible k-points) and 4.2 min (10,210 irreducible k-points) on 32 vCPUs (AMD EPYC).", "Together these used 23 vCPU-hours."]}}